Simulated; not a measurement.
{"formula": "YMoB4", "space_group": "Pbam", "property": "quasiparticle band gap", "method": {"name": "G₀W₀ from r²SCAN, without phonons or spin–orbit coupling, but for the values that name the coupling", "program": "dft", "known_error": "In our tests on nine chalcogenides, nitrides and silicides of early transition metals, G₀W₀ from r²SCAN missed the measured gap by 0.15 eV on average, and was usually too wide."}, "notes": ["For the gap with spin–orbit coupling, each band edge is moved as the coupling moves it in r²SCAN.", "The DFT code gives the quasiparticle levels, and our own scripts extrapolate them in plane waves and k-points and interpolate them onto a denser mesh of k-points.", "Coordinates of k are in the reciprocal axes of the conventional cell."], "caution": "Some of these results are doubtful; see the notes after them.", "values": {"band_gap_eV": 0.4, "gap_type": "indirect", "valence_top_at": "zone-boundary point k = (0.5, 0.5, 0)", "conduction_bottom_at": "near k = (0.38, 0, 0.09)", "least_direct_gap_eV": 0.5, "least_direct_gap_at": "near k = (0.3, 0, 0)", "numerical_error_eV": 0.07, "quasiparticle_weight_at_valence_top": 0.75, "quasiparticle_weight_at_conduction_bottom": 0.77, "gap_between_the_same_states_in_r²SCAN_eV": 0.35, "gap_between_the_same_states_with_bare_exchange_eV": 3.7, "band_gap_with_spin_orbit_eV": 0.4, "least_direct_gap_with_spin_orbit_eV": 0.5}, "measured": ["Measured: band gap 0.28 eV (resistivity vs temperature)."], "structure": {"cell": {"a": 6.024, "b": 11.638, "c": 3.623}, "sites": [["Y", "4g", 0.1272, 0.1496, 0], ["Mo", "4g", 0.1285, 0.417, 0], ["B", "4h", 0.0241, 0.6933, 0.5], ["B", "4h", 0.1138, 0.5473, 0.5], ["B", "4h", 0.1339, 0.9682, 0.5], ["B", "4h", 0.2141, 0.8142, 0.5]], "relaxed_in": "r²SCAN", "starting_structure": "a measured one from the Crystallography Open Database"}, "ground_state": {"method": "r²SCAN", "program": "dft", "energy_above_hull_meV_per_atom": 0, "band_gap_eV": 0.32, "magnetic_order": "none"}, "notes_on_the_results": {"notes": ["Those differ slightly, which adds to the error of any difference between the runs, and can by itself fail a check.", "In r²SCAN the valence-band top is at a point near k = (0.27, 0, 0), where G₀W₀'s band is too near its own top to tell which is higher.", "On 64 k-points, with the screening and the empty bands cut off at 100 eV, G₀W₀'s gap is an unconverged 0.31 eV. Extrapolating the mesh, from 32 and 64 points, changes that by +0.01 eV. Extrapolating the basis, by runs with harder PAW files and cutoffs of up to 260 eV on a coarser mesh, and by a remainder that is fitted to higher cutoffs in small cells, changes it by +0.08 eV. An edge lies between the mesh's points, where the correction is interpolated. The numerical error is about ±0.07 eV, mostly from the basis.", "Spin–orbit coupling changes r²SCAN's gap by under 0.02 eV."]}, "run_times": {"this_property": ["G₀W₀@r²SCAN quasiparticle energies with their ground state, 2 runs (24 atoms, 651 bands, 100 eV screening cutoff): 33 s (32 k-points) and 70 s (64 k-points) on 16 vCPUs (AMD EPYC).", "G₀W₀@r²SCAN quasiparticle energies with their ground state (24 atoms, 6 k-points, 651 bands, 100 eV screening cutoff): 22 s on 4 vCPUs (AMD EPYC).", "G₀W₀@r²SCAN quasiparticle energies with their ground state, 2 runs (24 atoms, 6 k-points): 4.0 min (695 bands, 105 eV screening cutoff) and 19 min (1,296 bands, 165 eV screening cutoff) on 4 vCPUs (AMD EPYC).", "G₀W₀@r²SCAN quasiparticle energies with their ground state (24 atoms, 6 k-points, 2,492 bands, 260 eV screening cutoff): 19 min on 16 vCPUs (AMD EPYC).", "r²SCAN single point with band energies (24 atoms, 135 k-points, bands at 18 k-points): 7 s on 16 vCPUs (AMD EPYC).", "r²SCAN single point with band energies (24 atoms, 135 k-points, bands at 5 k-points): 16 s on 4 vCPUs (AMD EPYC).", "r²SCAN+SOC single point with band energies (24 atoms, 64 k-points, with a search for the band edges over many further k-points): 22 s on 16 vCPUs (AMD EPYC).", "Together these used 7.2 vCPU-hours."]}}